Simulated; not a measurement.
{"formula": "VMn2Al3", "space_group": "P4mm", "property": "magnetic ground state among collinear orders", "method": {"name": "r²SCAN", "program": "dft", "known_error": "On metals of V to Ni other than oxides and halides in our tests, it told rightly whether a magnet has a net moment or is an antiferromagnet in 82 of 96, made strong magnets' net moments 14% too large on average, and gave moments to 13 of 22 that have no magnetic order. Its competing phases and elements may have used any of our builds. Put on one zero, their energies agreed within 0.13 meV per atom in nine of ten, but about one magnetic run in fifty ended in another state."}, "notes": ["The moments are spins alone, and a site's is that within a sphere whose radius is about 0.4 of its atom's shortest bond.", "A label such as Mn1 counts that element's sites, in the structure's order.", "The polarisation is averaged over about 0.1 eV.", "Moments that are too large can reverse the polarisation's sign, as they do in iron.", "In our tests r²SCAN made most magnetic metals' net moments too large, a few by over half. A weak moment can be several times too large, and even a large one may not be real.", "r²SCAN's large moments on Mn made several metals' volumes over 5% too large in our tests."], "caution": "Some of these results are doubtful; see the notes after them.", "structure": {"cell": {"a": 3.121, "c": 8.699}, "sites": [["V", "1a", 0, 0, 0], ["Mn", "1a", 0, 0, 0.3507], ["Mn", "1b", 0.5, 0.5, 0.8542], ["Al", "1a", 0, 0, 0.6884], ["Al", "1b", 0.5, 0.5, 0.178], ["Al", "1b", 0.5, 0.5, 0.5084]], "relaxed_in": "r²SCAN", "starting_structure": "a calculated one from the Open Quantum Materials Database"}, "values": {"magnetic_order": "ferrimagnetic", "kind_of_order_is_decided_in_this_method": true, "net_moment_μB_per_formula_unit": 2.42, "magnetisation_T": 0.33, "site_moments_μB": {"V": 1.87, "Mn1": 3.15, "Mn2": -2.91, "Al1": 0.05, "Al2": -0.06, "Al3": -0.05}, "spin_polarisation_at_fermi_level_percent": 11, "list_of_orders": [{"order": "the ground state's order (spins opposed in all of the Mn2–V pairs at 2.55 Å, none of the Mn1–V pairs at 3.05 Å, all of the Mn1–Mn2 pairs at 4.90 Å and none of the Mn1–V pairs at 5.65 Å)", "energy_meV_per_magnetic_atom": 0}, {"order": "spins opposed in all of the Mn2–V pairs at 2.55 Å, none of the Mn1–V pairs at 3.05 Å, none of the Mn1–Mn2 pairs at 4.90 Å and all of the Mn1–V pairs at 5.65 Å", "energy_meV_per_magnetic_atom": 49}, {"order": "spins opposed in all of the Mn2–V pairs at 2.55 Å, all of the Mn1–V pairs at 3.05 Å, all of the Mn1–Mn2 pairs at 4.90 Å and none of the Mn1–V pairs at 5.65 Å", "energy_meV_per_magnetic_atom": 58}, {"order": "Mn opposed to V (spins opposed in all of the Mn2–V pairs at 2.55 Å, all of the Mn1–V pairs at 3.05 Å, none of the Mn1–Mn2 pairs at 4.90 Å and all of the Mn1–V pairs at 5.65 Å)", "energy_meV_per_magnetic_atom": 113}]}, "ground_state": {"method": "r²SCAN", "program": "dft", "energy_above_hull_meV_per_atom": 75}, "notes_on_the_results": {"notes": ["By their coarse meshes of k-points, the list's energies can be several meV off.", "Spins are opposed in all of the Mn2–V pairs at 2.55 Å and in none of the Mn1–V pairs at 3.05 Å.", "This is the lowest state found from 15 collinear starts. The list's distances and energies, per V or Mn atom, are from rougher runs with fewer k-points, on the structure relaxed from parallel spins. Some spins of a parallel start turned over by themselves, so there is no relaxed parallel state to compare with. The list leaves out further states, from +180 up."]}}